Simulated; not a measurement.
{"formula": "Ba2CuIn4Ga3", "space_group": "P-4m2", "property": "electric field gradients and quadrupole couplings", "method": {"name": "r²SCAN", "program": "dft", "known_error": "In our tests on 74 crystals, 83 quadrupole couplings of various elements lay typically 10% from the measured ones, and within 25% four times in five, though small ones can be far off."}, "notes": ["The gradients are for atoms at rest. Vzz is the tensor's principal value of largest size. A coupling is the size of eQVzz/h, for the isotope's tabulated quadrupole moment Q (Stone, IAEA, INDC(NDS)-0833, 2021). A site's number counts its element's sites in the structure's order.", "Spin–orbit coupling is left out, which can move the gradients at and beside In. In our tests it moved some heavy elements' by next to nothing, and Bi's in Bi₂Se₃ by over half."], "caution": "Some of these results are doubtful; see the notes after them.", "values": {"sites": {"Ba": {"Vzz_1e21_V_per_m2": -3.73, "asymmetry": 0.77, "isotope": "137Ba", "quadrupole_coupling_size_MHz": 21.3, "highest_NQR_line_MHz": 11.7}, "Cu": {"Vzz_1e21_V_per_m2": -2.09, "asymmetry": 0.0, "Vzz_axis": "along c", "isotope": "63Cu", "quadrupole_coupling_size_MHz": 11.1, "highest_NQR_line_MHz": 5.55}, "In1": {"Vzz_1e21_V_per_m2": -8.84, "asymmetry": 0.0, "isotope": "115In", "quadrupole_coupling_size_MHz": 165, "highest_NQR_line_MHz": 27.5}, "In2": {"Vzz_1e21_V_per_m2": -8.6, "asymmetry": 0.0, "isotope": "115In", "quadrupole_coupling_size_MHz": 160, "highest_NQR_line_MHz": 26.7}, "In3": {"Vzz_1e21_V_per_m2": 3.22, "asymmetry": 0.33, "isotope": "115In", "quadrupole_coupling_size_MHz": 60.1, "highest_NQR_line_MHz": 9.93}, "Ga1": {"Vzz_1e21_V_per_m2": -4.71, "asymmetry": 0.0, "isotope": "69Ga", "quadrupole_coupling_size_MHz": 19.5, "highest_NQR_line_MHz": 9.74}, "Ga2": {"Vzz_1e21_V_per_m2": -0.56, "asymmetry": 0.47, "isotope": "69Ga", "quadrupole_coupling_size_MHz": 2.31, "highest_NQR_line_MHz": 1.2}}}, "structure": {"cell": {"a": 4.732, "c": 11.426}, "sites": [["Ba", "2g", 0, 0.5, 0.243], ["Cu", "1a", 0, 0, 0], ["In", "1c", 0.5, 0.5, 0.5], ["In", "1d", 0, 0, 0.5], ["In", "2g", 0, 0.5, 0.8811], ["Ga", "1b", 0.5, 0.5, 0], ["Ga", "2g", 0, 0.5, 0.6395]], "relaxed_in": "r²SCAN", "starting_structure": "a calculated one from the Alexandria database"}, "ground_state": {"method": "r²SCAN", "program": "dft", "energy_above_hull_meV_per_atom": 57, "magnetic_order": "none"}, "notes_on_the_results": {"notes": ["At Cu, a coarser mesh of k-points changes the gradient by 6%.", "By Löwdin's projections, Cu's d orbitals hold 9.77 electrons, and dxy + dx²−y² − (dxz + dyz)/2 − dz² is 0.00, with z along the axis of Vzz. These counts move charge from anions to cations, so they compare only between sites with like neighbours, and to about 0.03 electron. A positive imbalance makes Vzz more positive, but uneven p orbitals, which aren't counted, often outweigh it.", "At Ba, In1, In2, In3, Ga1 and Ga2, a coarser mesh of k-points may change the gradient by up to a quarter, or by 0.04 × 10²¹ V/m² where it is small."]}, "run_times": {"this_property": ["r²SCAN single point with electric field gradients, 2 runs (10 atoms): 19 s (726 k-points) and 32 s (1,440 k-points) on 16 vCPUs (AMD EPYC).", "r²SCAN single point (10 atoms, 384 k-points): 51 s on 4 vCPUs (AMD EPYC).", "Together these used 17 vCPU-minutes."]}}